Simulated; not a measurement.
{"series": "dissociative adsorption, as the crystal changes (reaction: SiH₃CH₃(g) → SiH₃* + CH₃*; face: (001)-2×1; cover of the other sites: H; site: the two atoms of one dimer)", "what_changes": "the crystal", "about": "These values are gathered from the members' own records, and the series may have further members that aren't given here. A pair of members is compared in the methods that have both. The methods disagree on it if two put it in opposite orders, each by more than any stated margin, and it's otherwise too close to tell if one is within that margin. Signs are counted likewise. A percentage is null where the mean size is within the margin. Agreement between methods doesn't show that they're right.", "quantities": [{"quantity": "the barrier from the lowest earlier minimum on the surface to the saddle, in eV", "methods_and_checks": ["Plane-wave PAW DFT on slabs in the DFT code, with no zero-point terms. A learned potential proposed the structures, r²SCAN+rVV10 converged them, and any other method is a single point on those. This sort of step missed our check against measurements. Against 3 measured activation energies of hydrides' and HCl's sticking on Si(001) and Ge(001), with zero-point terms added and the lowest of our mechanisms for each, r²SCAN+rVV10 was off by 0.33 eV on average (98% of their mean size), and too low in each. On the same structures the error was 0.26 eV (77%) in HSE06-D3(BJ), 0.21 eV (62%) in rev-vdW-DF2, 0.19 eV (57%) in RPBE. An apparent activation energy of sticking is only a rough measure of the saddle's energy from the gas. RPBE has no dispersion term, so can put a state that dispersion binds, as it does a large adsorbed molecule, far too high. The methods' agreement is therefore also counted without it. A value “on a cluster” is a hybrid's on the slab, corrected to the named method on a cluster that is cut from it, and so isn't independent of that hybrid's."], "members": [{"member": "Ge, at the two atoms of one dimer (bare Ge and bare Ge)", "r²SCAN+rVV10": 1.49, "HSE06-D3(BJ)": 1.55, "rev-vdW-DF2": 1.59, "RPBE": 1.56, "ωB97M-V on a cluster": 1.67}, {"member": "Si, at the two atoms of one dimer (bare Si and bare Si)", "r²SCAN+rVV10": 1.27, "CCSD(T) on a cluster": 1.47, "HSE06-D3(BJ)": 1.32, "rev-vdW-DF2": 1.28, "RPBE": 1.22, "ωB97M-V on a cluster": 1.41}], "agreement": {"margin": 0.03, "all methods but RPBE and ωB97M-V on a cluster and CCSD(T) on a cluster": {"on_each_member's_sign": {"agree": 2, "disagree": 0}, "on_each_pair's_order": {"agree": 1, "disagree": 0}}, "all methods": {"on_each_member's_sign": {"agree": 2, "disagree": 0}, "on_each_pair's_order": {"agree": 1, "disagree": 0}}, "HSE06-D3(BJ) against r²SCAN+rVV10": {"on_each_member's_sign": {"agree": 2, "disagree": 0}, "on_each_pair's_order": {"agree": 1, "disagree": 0}, "mean_difference": 0.055, "mean_absolute_difference_as_percent_of_the_mean_size": 4.0, "mean_absolute_difference_in_changes_between_members_as_percent_of_their_mean_size": 4.5}, "rev-vdW-DF2 against r²SCAN+rVV10": {"on_each_member's_sign": {"agree": 2, "disagree": 0}, "on_each_pair's_order": {"agree": 1, "disagree": 0}, "mean_difference": 0.055, "mean_absolute_difference_as_percent_of_the_mean_size": 4.0, "mean_absolute_difference_in_changes_between_members_as_percent_of_their_mean_size": 40.9}, "RPBE against r²SCAN+rVV10": {"on_each_member's_sign": {"agree": 2, "disagree": 0}, "on_each_pair's_order": {"agree": 1, "disagree": 0}, "mean_difference": 0.01, "mean_absolute_difference_as_percent_of_the_mean_size": 4.3, "mean_absolute_difference_in_changes_between_members_as_percent_of_their_mean_size": 54.5}, "ωB97M-V on a cluster against r²SCAN+rVV10": {"on_each_member's_sign": {"agree": 2, "disagree": 0}, "on_each_pair's_order": {"agree": 1, "disagree": 0}, "mean_difference": 0.16, "mean_absolute_difference_as_percent_of_the_mean_size": 11.6, "mean_absolute_difference_in_changes_between_members_as_percent_of_their_mean_size": 18.2}}}, {"quantity": "the largest rise on the whole way from the reactants to the products, any desorption included, in eV", "methods_and_checks": ["Plane-wave PAW DFT on slabs in the DFT code, with no zero-point terms. A learned potential proposed the structures, r²SCAN+rVV10 converged them, and any other method is a single point on those. This sort of step missed our check against measurements. Against 3 measured activation energies of hydrides' and HCl's sticking on Si(001) and Ge(001), with zero-point terms added and the lowest of our mechanisms for each, r²SCAN+rVV10 was off by 0.33 eV on average (98% of their mean size), and too low in each. On the same structures the error was 0.26 eV (77%) in HSE06-D3(BJ), 0.21 eV (62%) in rev-vdW-DF2, 0.19 eV (57%) in RPBE. An apparent activation energy of sticking is only a rough measure of the saddle's energy from the gas. RPBE has no dispersion term, so can put a state that dispersion binds, as it does a large adsorbed molecule, far too high. The methods' agreement is therefore also counted without it. A value “on a cluster” is a hybrid's on the slab, corrected to the named method on a cluster that is cut from it, and so isn't independent of that hybrid's."], "members": [{"member": "Ge, at the two atoms of one dimer (bare Ge and bare Ge)", "r²SCAN+rVV10": 1.49, "HSE06-D3(BJ)": 1.55, "rev-vdW-DF2": 1.59, "RPBE": 1.73, "ωB97M-V on a cluster": 1.67}, {"member": "Si, at the two atoms of one dimer (bare Si and bare Si)", "r²SCAN+rVV10": 1.27, "CCSD(T) on a cluster": 1.47, "HSE06-D3(BJ)": 1.32, "rev-vdW-DF2": 1.28, "RPBE": 1.41, "ωB97M-V on a cluster": 1.41}], "agreement": {"margin": 0.03, "all methods but RPBE and ωB97M-V on a cluster and CCSD(T) on a cluster": {"on_each_member's_sign": {"agree": 2, "disagree": 0}, "on_each_pair's_order": {"agree": 1, "disagree": 0}}, "all methods": {"on_each_member's_sign": {"agree": 2, "disagree": 0}, "on_each_pair's_order": {"agree": 1, "disagree": 0}}, "HSE06-D3(BJ) against r²SCAN+rVV10": {"on_each_member's_sign": {"agree": 2, "disagree": 0}, "on_each_pair's_order": {"agree": 1, "disagree": 0}, "mean_difference": 0.055, "mean_absolute_difference_as_percent_of_the_mean_size": 4.0, "mean_absolute_difference_in_changes_between_members_as_percent_of_their_mean_size": 4.5}, "rev-vdW-DF2 against r²SCAN+rVV10": {"on_each_member's_sign": {"agree": 2, "disagree": 0}, "on_each_pair's_order": {"agree": 1, "disagree": 0}, "mean_difference": 0.055, "mean_absolute_difference_as_percent_of_the_mean_size": 4.0, "mean_absolute_difference_in_changes_between_members_as_percent_of_their_mean_size": 40.9}, "RPBE against r²SCAN+rVV10": {"on_each_member's_sign": {"agree": 2, "disagree": 0}, "on_each_pair's_order": {"agree": 1, "disagree": 0}, "mean_difference": 0.19, "mean_absolute_difference_as_percent_of_the_mean_size": 13.8, "mean_absolute_difference_in_changes_between_members_as_percent_of_their_mean_size": 45.5}, "ωB97M-V on a cluster against r²SCAN+rVV10": {"on_each_member's_sign": {"agree": 2, "disagree": 0}, "on_each_pair's_order": {"agree": 1, "disagree": 0}, "mean_difference": 0.16, "mean_absolute_difference_as_percent_of_the_mean_size": 11.6, "mean_absolute_difference_in_changes_between_members_as_percent_of_their_mean_size": 18.2}}}, {"quantity": "the saddle's energy from the gas, in eV", "methods_and_checks": ["Plane-wave PAW DFT on slabs in the DFT code, with no zero-point terms. A learned potential proposed the structures, r²SCAN+rVV10 converged them, and any other method is a single point on those. This sort of step missed our check against measurements. Against 3 measured activation energies of hydrides' and HCl's sticking on Si(001) and Ge(001), with zero-point terms added and the lowest of our mechanisms for each, r²SCAN+rVV10 was off by 0.33 eV on average (98% of their mean size), and too low in each. On the same structures the error was 0.26 eV (77%) in HSE06-D3(BJ), 0.21 eV (62%) in rev-vdW-DF2, 0.19 eV (57%) in RPBE. An apparent activation energy of sticking is only a rough measure of the saddle's energy from the gas. RPBE has no dispersion term, so can put a state that dispersion binds, as it does a large adsorbed molecule, far too high. The methods' agreement is therefore also counted without it. A value “on a cluster” is a hybrid's on the slab, corrected to the named method on a cluster that is cut from it, and so isn't independent of that hybrid's."], "members": [{"member": "Ge, at the two atoms of one dimer (bare Ge and bare Ge)", "r²SCAN+rVV10": 1.0, "HSE06-D3(BJ)": 0.94, "rev-vdW-DF2": 1.15, "RPBE": 1.73, "ωB97M-V on a cluster": 1.1}, {"member": "Si, at the two atoms of one dimer (bare Si and bare Si)", "r²SCAN+rVV10": 0.79, "CCSD(T) on a cluster": 1.02, "HSE06-D3(BJ)": 0.71, "rev-vdW-DF2": 0.82, "RPBE": 1.41, "ωB97M-V on a cluster": 0.85}], "agreement": {"margin": 0.03, "all methods but RPBE and ωB97M-V on a cluster and CCSD(T) on a cluster": {"on_each_member's_sign": {"agree": 2, "disagree": 0}, "on_each_pair's_order": {"agree": 1, "disagree": 0}}, "all methods": {"on_each_member's_sign": {"agree": 2, "disagree": 0}, "on_each_pair's_order": {"agree": 1, "disagree": 0}}, "HSE06-D3(BJ) against r²SCAN+rVV10": {"on_each_member's_sign": {"agree": 2, "disagree": 0}, "on_each_pair's_order": {"agree": 1, "disagree": 0}, "mean_difference": -0.07, "mean_absolute_difference_as_percent_of_the_mean_size": 7.8, "mean_absolute_difference_in_changes_between_members_as_percent_of_their_mean_size": 9.5}, "rev-vdW-DF2 against r²SCAN+rVV10": {"on_each_member's_sign": {"agree": 2, "disagree": 0}, "on_each_pair's_order": {"agree": 1, "disagree": 0}, "mean_difference": 0.09, "mean_absolute_difference_as_percent_of_the_mean_size": 10.1, "mean_absolute_difference_in_changes_between_members_as_percent_of_their_mean_size": 57.1}, "RPBE against r²SCAN+rVV10": {"on_each_member's_sign": {"agree": 2, "disagree": 0}, "on_each_pair's_order": {"agree": 1, "disagree": 0}, "mean_difference": 0.675, "mean_absolute_difference_as_percent_of_the_mean_size": 75.4, "mean_absolute_difference_in_changes_between_members_as_percent_of_their_mean_size": 52.4}, "ωB97M-V on a cluster against r²SCAN+rVV10": {"on_each_member's_sign": {"agree": 2, "disagree": 0}, "on_each_pair's_order": {"agree": 1, "disagree": 0}, "mean_difference": 0.08, "mean_absolute_difference_as_percent_of_the_mean_size": 8.9, "mean_absolute_difference_in_changes_between_members_as_percent_of_their_mean_size": 19.0}}}, {"quantity": "the adsorption energy, in eV", "methods_and_checks": ["Plane-wave PAW DFT on slabs in the DFT code, with no zero-point terms. A learned potential proposed the structures, r²SCAN+rVV10 converged them, and any other method is a single point on those. This sort of step missed our check against measurements. Against 3 measured activation energies of hydrides' and HCl's sticking on Si(001) and Ge(001), with zero-point terms added and the lowest of our mechanisms for each, r²SCAN+rVV10 was off by 0.33 eV on average (98% of their mean size), and too low in each. On the same structures the error was 0.26 eV (77%) in HSE06-D3(BJ), 0.21 eV (62%) in rev-vdW-DF2, 0.19 eV (57%) in RPBE. An apparent activation energy of sticking is only a rough measure of the saddle's energy from the gas. RPBE has no dispersion term, so can put a state that dispersion binds, as it does a large adsorbed molecule, far too high. The methods' agreement is therefore also counted without it. A value “on a cluster” is a hybrid's on the slab, corrected to the named method on a cluster that is cut from it, and so isn't independent of that hybrid's."], "members": [{"member": "Ge, at the two atoms of one dimer (bare Ge and bare Ge)", "r²SCAN+rVV10": -0.49, "HSE06-D3(BJ)": -0.61, "rev-vdW-DF2": -0.44, "RPBE": 0.17, "ωB97M-V on a cluster": -0.57}, {"member": "Si, at the two atoms of one dimer (bare Si and bare Si)", "r²SCAN+rVV10": -0.48, "CCSD(T) on a cluster": -0.44, "HSE06-D3(BJ)": -0.61, "rev-vdW-DF2": -0.46, "RPBE": 0.18, "ωB97M-V on a cluster": -0.55}], "agreement": {"margin": 0.03, "all methods but RPBE and ωB97M-V on a cluster and CCSD(T) on a cluster": {"on_each_member's_sign": {"agree": 2, "disagree": 0}, "on_each_pair's_order": {"agree": 0, "disagree": 0, "too_close_to_tell": 1}}, "all methods": {"on_each_member's_sign": {"agree": 0, "disagree": 2}, "on_each_pair's_order": {"agree": 0, "disagree": 0, "too_close_to_tell": 1}}, "HSE06-D3(BJ) against r²SCAN+rVV10": {"on_each_member's_sign": {"agree": 2, "disagree": 0}, "on_each_pair's_order": {"agree": 0, "disagree": 0, "too_close_to_tell": 1}, "mean_difference": -0.125, "mean_absolute_difference_as_percent_of_the_mean_size": 25.8, "mean_absolute_difference_in_changes_between_members_as_percent_of_their_mean_size": null}, "rev-vdW-DF2 against r²SCAN+rVV10": {"on_each_member's_sign": {"agree": 2, "disagree": 0}, "on_each_pair's_order": {"agree": 0, "disagree": 0, "too_close_to_tell": 1}, "mean_difference": 0.035, "mean_absolute_difference_as_percent_of_the_mean_size": 7.2, "mean_absolute_difference_in_changes_between_members_as_percent_of_their_mean_size": null}, "RPBE against r²SCAN+rVV10": {"on_each_member's_sign": {"agree": 0, "disagree": 2}, "on_each_pair's_order": {"agree": 0, "disagree": 0, "too_close_to_tell": 1}, "mean_difference": 0.66, "mean_absolute_difference_as_percent_of_the_mean_size": 136.1, "mean_absolute_difference_in_changes_between_members_as_percent_of_their_mean_size": null}, "ωB97M-V on a cluster against r²SCAN+rVV10": {"on_each_member's_sign": {"agree": 2, "disagree": 0}, "on_each_pair's_order": {"agree": 0, "disagree": 0, "too_close_to_tell": 1}, "mean_difference": -0.075, "mean_absolute_difference_as_percent_of_the_mean_size": 15.5, "mean_absolute_difference_in_changes_between_members_as_percent_of_their_mean_size": null}}}, {"quantity": "the reaction energy, in eV", "methods_and_checks": ["Plane-wave PAW DFT on slabs in the DFT code, with no zero-point terms. A learned potential proposed the structures, r²SCAN+rVV10 converged them, and any other method is a single point on those. This sort of step missed our check against measurements. Against 3 measured activation energies of hydrides' and HCl's sticking on Si(001) and Ge(001), with zero-point terms added and the lowest of our mechanisms for each, r²SCAN+rVV10 was off by 0.33 eV on average (98% of their mean size), and too low in each. On the same structures the error was 0.26 eV (77%) in HSE06-D3(BJ), 0.21 eV (62%) in rev-vdW-DF2, 0.19 eV (57%) in RPBE. An apparent activation energy of sticking is only a rough measure of the saddle's energy from the gas. RPBE has no dispersion term, so can put a state that dispersion binds, as it does a large adsorbed molecule, far too high. The methods' agreement is therefore also counted without it. A value “on a cluster” is a hybrid's on the slab, corrected to the named method on a cluster that is cut from it, and so isn't independent of that hybrid's."], "members": [{"member": "Ge, at the two atoms of one dimer (bare Ge and bare Ge)", "r²SCAN+rVV10": -1.57, "HSE06-D3(BJ)": -1.7, "rev-vdW-DF2": -1.21, "RPBE": -0.78, "ωB97M-V on a cluster": -1.66}, {"member": "Si, at the two atoms of one dimer (bare Si and bare Si)", "r²SCAN+rVV10": -2.43, "HSE06-D3(BJ)": -2.56, "rev-vdW-DF2": -2.25, "RPBE": -1.75}], "agreement": {"margin": 0.03, "all methods but RPBE and ωB97M-V on a cluster": {"on_each_member's_sign": {"agree": 2, "disagree": 0}, "on_each_pair's_order": {"agree": 1, "disagree": 0}}, "all methods": {"on_each_member's_sign": {"agree": 2, "disagree": 0}, "on_each_pair's_order": {"agree": 1, "disagree": 0}}, "HSE06-D3(BJ) against r²SCAN+rVV10": {"on_each_member's_sign": {"agree": 2, "disagree": 0}, "on_each_pair's_order": {"agree": 1, "disagree": 0}, "mean_difference": -0.13, "mean_absolute_difference_as_percent_of_the_mean_size": 6.5, "mean_absolute_difference_in_changes_between_members_as_percent_of_their_mean_size": 0.0}, "rev-vdW-DF2 against r²SCAN+rVV10": {"on_each_member's_sign": {"agree": 2, "disagree": 0}, "on_each_pair's_order": {"agree": 1, "disagree": 0}, "mean_difference": 0.27, "mean_absolute_difference_as_percent_of_the_mean_size": 13.5, "mean_absolute_difference_in_changes_between_members_as_percent_of_their_mean_size": 20.9}, "RPBE against r²SCAN+rVV10": {"on_each_member's_sign": {"agree": 2, "disagree": 0}, "on_each_pair's_order": {"agree": 1, "disagree": 0}, "mean_difference": 0.735, "mean_absolute_difference_as_percent_of_the_mean_size": 36.8, "mean_absolute_difference_in_changes_between_members_as_percent_of_their_mean_size": 12.8}}}]}